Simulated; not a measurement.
{"formula": "VMnFeGe", "space_group": "F-43m", "property": "Mössbauer parameters", "of": {"nucleus": "57Fe"}, "method": {"name": "r²SCAN", "program": "dft", "known_error": "In our tests its isomer shifts missed 37 measured ones by 0.07 mm/s on average, and its splittings were typically a quarter off, but far more in FeSi, FeP and FeSe and where d orbitals are nearly degenerate."}, "notes": ["The parameters are for atoms at rest. Velocities are for the γ ray of 14.41 keV.", "The isomer shift is against α-iron, at room temperature, from the density at the nucleus by a straight line that is fitted to the measured shifts of 37 sites.", "The remaining notes are on the crystal's structure and ground state.", "r²SCAN puts the magnetic metals Cr, Fe and Co too low in energy beside many of their compounds, so one that has been made can seem unstable, most of all where that element is among its competing phases."], "caution": "The crystal's structure or ground state is in some doubt; see the notes after the results.", "values": {"sites": {"Fe": {"isomer_shift_mm_per_s": 0.18, "quadrupole_splitting_mm_per_s": 0}}}, "structure": {"cell": {"a": 5.674}, "sites": [["V", "4a", 0, 0, 0], ["Mn", "4c", 0.25, 0.25, 0.25], ["Fe", "4d", 0.75, 0.75, 0.75], ["Ge", "4b", 0.5, 0.5, 0.5]], "relaxed_in": "r²SCAN", "starting_structure": "a calculated one from the Open Quantum Materials Database"}, "ground_state": {"method": "r²SCAN", "program": "dft", "energy_above_hull_meV_per_atom": 99, "magnetic_order": "none"}, "notes_on_the_results": {"notes": ["By Löwdin's projections, Fe's d orbitals hold 7.07 electrons. These counts move charge from anions to cations, so they compare only between sites with like neighbours, and to about 0.03 electron.", "The remaining notes are on the crystal's structure and ground state.", "The ground state's bands, in r²SCAN, touch or overlap only slightly, and that functional can close a real gap."]}, "run_times": {"this_property": ["r²SCAN single point with electric field gradients, 2 runs (4 atoms): 17 s (20×20×20 k-mesh) and 40 s (28×28×28 k-mesh) on 4 vCPUs (AMD EPYC).", "r²SCAN single point (4 atoms, 17×17×17 k-mesh): 15 s on 4 vCPUs (AMD EPYC).", "Together these used 4.8 vCPU-minutes."]}}